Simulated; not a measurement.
{"formula": "Sr2La3CoFe4O15", "space_group": "R3m", "property": "lattice thermal conductivity", "of": {"temperature_K": 300}, "method": {"name": "harmonic phonons by finite displacements in r²SCAN+U", "program": "Our DFT code for the forces and phonopy 4.13 for the interpolation, with our own scripts for the force constants and sums", "known_error": "In our tests of r²SCAN, 11 of 136 crystals with a measured structure had an imaginary mode, and in 7 crystals whose lowest mode was at 20i to 73i cm⁻¹, VASP's lay within 9 cm⁻¹ of it."}, "notes": ["The electrons are smeared by 0.15 eV, which weakens any anomaly that comes from the Fermi surface.", "r²SCAN can invent an imaginary mode in a magnetic metal: in our test it gave a stable ferromagnet (hcp Co) a large one, in two programs.", "The k-points can move a metal's low modes far: in our tests a denser mesh raised one by half in one metal, and made a large imaginary one real in another.", "Wavevectors q are in the reciprocal axes of the conventional cell.", "The remaining notes are on the crystal's structure and ground state.", "r²SCAN+U can choose the wrong magnetic order, or give one to a crystal that really has none."], "caution": "Some of these results are doubtful; see the notes after them.", "structure": {"cell": {"a": 5.465, "c": 33.493}, "sites": [["Sr", "3a", 0, 0, 0], ["Sr", "3a", 0, 0, 0.2045], ["La", "3a", 0, 0, 0.3975], ["La", "3a", 0, 0, 0.605], ["La", "3a", 0, 0, 0.8021], ["Co", "3a", 0, 0, 0.3016], ["Fe", "3a", 0, 0, 0.1017], ["Fe", "3a", 0, 0, 0.5027], ["Fe", "3a", 0, 0, 0.701], ["Fe", "3a", 0, 0, 0.9036], ["O", "9b", 0.163, 0.837, 0.3348], ["O", "9b", 0.1642, 0.8358, 0.7375], ["O", "9b", 0.1652, 0.8348, 0.5342], ["O", "9b", 0.1713, 0.8287, 0.1357], ["O", "9b", 0.1683, 0.8317, 0.9352]], "relaxed_in": "r²SCAN+U (U = 2.3 eV on Co and 2.5 eV on Fe)", "starting_structure": "a calculated one from the Materials Project"}, "values": {"conductivity_W_per_m_K": null}, "ground_state": {"method": "r²SCAN+U", "program": "our DFT code", "energy_above_hull_meV_per_atom": 23, "magnetic_order": "antiferromagnetic", "kind_of_order_is_decided_in_this_method": false}, "notes_on_the_results": {"notes": ["No conductivity was calculated, since the Boltzmann equation needs every phonon to be real.", "The imaginary modes weren't calculated again with more k-points, although too few can make one where the bands are steep.", "There are imaginary modes at 4 of the 4 wavevectors that were calculated. The lowest calculated mode is 149i cm⁻¹ at q = (0, 0, 3/2). It has 100% of its kinetic energy on O, and moves the atoms mostly perpendicular to c. O moves furthest. So the crystal, as calculated, would distort at 0 K, unless zero-point motion prevents it. Heat can make such a structure stable, which harmonic phonons can't show.", "The remaining notes are on the crystal's structure and ground state.", "The magnetic order is undecided, since a last start reached a state below the one that is given, and no other orders were tried there.", "Against the structure on which the magnetic orders were first compared, the lowest one's relaxation shifts atoms by up to 0.05 Å.", "Relaxed from bonds that are long and short in turn from ion to ion, which the starting structure's symmetry forbids, the crystal reaches a state with opposed spins that lies 68 meV per Co or Fe atom below the state that is given. That shifts atoms by up to 0.29 Å, and the gain includes any tilts or other moves that come with it. So it would distort, and the values are the undistorted crystal's.", "The crystal comes out as a metal with its U, which suits insulators: a U favours moments, and an order of charges or orbitals that would open a gap can be missed."]}, "run_times": {"this_property": ["Our DFT code, r²SCAN+U single point, 61 runs (50 atoms, 100 k-points, spin-polarised): 63 s to 18 min each on 16 vCPUs, summing to 8.6 h.", "Our DFT code, r²SCAN+U single point, 90 runs (100 atoms, 50 k-points, spin-polarised): 8.0 to 24 min each on 32 vCPUs, summing to 22 h.", "phonopy, phonon spectrum and thermal properties from given force constants (25 atoms): 3 s on 4 vCPUs (AMD EPYC).", "phonopy, phonon density of states from given force constants (25 atoms): 3 s on 4 vCPUs (AMD EPYC).", "Together these used 849 vCPU-hours."]}}